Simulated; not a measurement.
{"material": "amorphous Si₂₈Te₇₂", "family": "selector and phase-change alloys", "design": {"base": "Te", "second": "Si", "second_percent": 28, "third": null, "third_percent": 0, "fourth": null, "fourth_percent": 0}, "nominal_atomic_percent": {"Si": 28.0, "Te": 72.0}, "method": "A learned potential (a NEP) cooled 6 melts of about 100 atoms (starting temperature 1200 K) at 0.7 K/ps, under 0.3 GPa, and another, PET-MAD, annealed them. r²SCAN+rVV10 then relaxed each glass's atoms and volume at 0 K. The melts were cooled under a load, which was chosen to bring six trial glasses near their measured densities. So fast a quench leaves more disorder than a real glass has, and the composition may really crystallise or unmix. The cells were relaxed in r²SCAN+rVV10 at one k-point, without spin, first by VASP and then more tightly by our DFT code, which moved a cell's atoms by up to 0.14 Å. The density, the neighbours, the spectrum and HSE06's levels are our DFT code's, of the cells as it left them. The moduli, the formation energy and any dielectric constant are VASP's, of the cells as VASP had left them. A cell counts as relaxed if no force is over 0.15 eV/Å. A learned potential proposes how the ions follow a strain or a field, and directions in which it slides are pinned. That can leave one cell's modulus a fifth too high. The moduli are Voigt's averages, an upper bound. Neighbours are counted within 0.4 Å of the sum of their covalent radii but not across four-membered rings, and their means are over the atoms. The mean bond length averages each kind of bond's median. The formation energy is from the elements' crystals and molecules, whose runs had their own cutoff and k-meshes, with no correction. The electrons' responses are plain r²SCAN's. The spectrum is our DFT code's, of independent electrons on a 2×2×2 mesh, with the empty bands raised by HSE06's shift. Tauc's line is fitted where α is 100,000 to 400,000 per cm. The index is at 1550 nm, from that spectrum alone. The index leaves out the defects' absorption, below the Tauc gap or under 0.25 eV in r²SCAN. From that cut up to the foot of the range of Tauc's fit, or to 0.2 eV above the cut if that is higher, ε₂ is capped by a curve of Tauc's form, (1 − cut/E)², which is scaled to meet the spectrum there, so that ε₂ falls to zero with no step. That shape is a choice. The index's standard error holds the cut and the cap still. A nearly gapless cell's index can be a fifth from the others'. In plain r²SCAN the mean gap of the cells is 0.76 eV at Γ, but 0.66 eV on the spectrum's mesh, so a gap at Γ can overstate a cell's band gap.", "check_against_measurements": {"summary": "Against measurements on chalcogenide films and glasses, this method's mean error, and its root-mean-square error in a change, were: density 3% low and 4% (32 cases, and 1 with no value); Young's modulus 14% low and 20% (32 cases); index 7% high and 11% (18 cases); dielectric constant κ 4% high and 24% (8 cases, and 2 with no value); Tauc gap 22% low and 29% (27 cases). Over amorphous materials of all sorts, they were 1% high and 2% for 50 bond lengths, and 1% high and 13% for 53 coordination numbers. Between like materials the Tauc gap did no better than predicting no change. There were too few cases to judge dielectric constant κ. No formation energy or thermal conductivity was compared. The check didn't have the cap on the spectrum, or our DFT code's relaxation, spectra and levels, so the errors with those are untested.", "properties": {"density": {"bar": "met", "least_change_taken_as_resolved": "10%"}, "Young's modulus": {"bar": "missed, with an error in a change of 20%, against a bar of 13% and 44% for predicting no change", "least_change_taken_as_resolved": "22%"}, "refractive index": {"bar": "missed, with an error in a change of 11%, against a bar of 3.5% and 22% for predicting no change", "least_change_taken_as_resolved": "13%"}, "mean bond length": {"bar": "missed, with an error in a change of 2.7% among films, against a bar of 2% and 22% for predicting no change", "least_change_taken_as_resolved": "4%"}, "mean coordination number": {"bar": "missed, with an error in a change of 13% (15% among films), against a bar of 10% and 69% for predicting no change", "least_change_taken_as_resolved": "17%"}}, "failed": {"Tauc gap, between like materials": "an error in a change of 29%, against a bar of 9% and 24% for predicting no change"}}, "density_g_per_cm3": {"mean": 4.547, "standard_error": 0.019, "cells": 6}, "youngs_modulus_gpa": null, "refractive_index": {"mean": 2.941, "standard_error": 0.027, "cells": 6}, "static_dielectric_constant": {"mean": 10.581, "standard_error": 0.529, "cells": 3}, "tauc_gap_ev": {"mean": 1.245, "standard_error": 0.049, "cells": 6}, "mean_coordination": {"mean": 2.57, "standard_error": 0.004, "cells": 6}, "mean_bond_length_angstrom": {"mean": 2.568, "standard_error": 0.001, "cells": 6}, "formation_energy_ev_per_atom": {"mean": 0.023, "standard_error": 0.003, "cells": 6}, "reuss_lower_bound_on_youngs_modulus_gpa": null, "neighbours": {"Si": {"Si": {"number": 0.393, "median_distance_angstrom": 2.361}, "Te": {"number": 3.613, "median_distance_angstrom": 2.531}}, "Te": {"Si": {"number": 1.405, "median_distance_angstrom": 2.531}, "Te": {"number": 0.606, "median_distance_angstrom": 2.787}}}, "spectrum": {"note": "Near and below the gap it includes the defect states that so fast a quench leaves. There one cell's transition can dominate, and so coarse a mesh can exaggerate it. Points that those lowest transitions dominate are left out.", "photon_energy_ev": [0.2, 1.2, 1.7, 2.2, 2.7, 3.2, 3.7, 4.2], "epsilon_2": [0.0, 0.496, 2.278, 5.167, 7.897, 8.644, 8.414, 8.688]}, "each_cells_hse06_gap_between_levels_at_gamma_ev": [1.145, 1.463, 1.472, 0.579, 1.156, 0.904], "hse06_shift_of_the_spectrum_ev": 0.416, "each_cells_refractive_index": [2.966, 2.913, 2.817, 2.951, 2.995, 3.0], "notes_on_the_results": {"why_null": "Values of youngs_modulus_gpa and reuss_lower_bound_on_youngs_modulus_gpa that aren't known to be sound are left out.", "remarks": ["Cell 4 gave no response to a field. As VASP had left it, its ε∞ was very uneven or far too large, as a level in the gap can make it, and is left out.", "HSE06's highest filled and lowest empty levels at Γ may be a defect's.", "HSE06's shift is how much further apart it puts the six levels on each side of the gap, on average, than r²SCAN does.", "Tauc's line is fitted to the cells' mean r²SCAN spectrum of independent electrons, raised by HSE06's shift, where α is 100,000 to 400,000 cm⁻¹.", "The cells that have a spectrum have a mean density of 4.547 g/cm³.", "The index depends on the place and the shape of its cut. With a linear ramp from 0.2 eV below the cut to 0.2 eV above it, in place of the cap, it would be 2.965."]}, "run_times": ["melt and quench on a learned NEP in LAMMPS, and an anneal on PET-MAD-S 1.6, 6 runs (100 atoms): 1,005 to 1,084 s each on 4 vCPUs (AMD EPYC).", "r²SCAN+rVV10 relaxation in our DFT code, 6 runs (100 atoms): 57 to 408 s each on 8 vCPUs (AMD EPYC, Intel Xeon).", "r²SCAN optical spectrum and HSE06 levels in our DFT code, 6 runs (100 atoms): 112 to 424 s each on 16 vCPUs (AMD EPYC, Intel Xeon)."]}